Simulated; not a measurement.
{"formula": "HgZnS2", "space_group": "P-4m2", "property": "point defect", "of": {"defect": "interstitial Hg"}, "method": {"name": "r²SCAN supercell at one k-point, searched from several starting structures in PBEsol, corrected for its size, and set against HSE06's band edges", "program": "VASP 6.6.1, with our DFT code for the band edges and the permittivity, and pydefect 0.10.1 for the correction"}, "notes": ["Only its likeliest places were calculated, so a lower one may have been missed. Only the nearest neighbours are listed, so longer bonds may be left out."], "caution": "Some of these results are doubtful; see the notes after them.", "values": {"host_band_gap_eV": 1.54, "stable_charges": [2, 1, 0], "further_charges_may_be_stable": true, "transition_levels": [{"charges": "+2/+1", "above_valence_band_eV": 1.51, "below_conduction_band_eV": 0.03, "kind": "shallow donor"}, {"charges": "+1/0", "above_valence_band_eV": 1.53, "below_conduction_band_eV": 0.01, "kind": "shallow donor"}], "formation_energy_with_fermi_level_at_valence_band_top_eV": {"+2": -0.29, "+1": 1.22, "0": 2.75}, "formation_energy_with_fermi_level_in_mid_gap_eV": 1.25, "growth_for_these_energies": {"favours_the_defect": "most", "chemical_potentials_from_elements_at_0_K_eV": {"Hg": 0.0}, "in_equilibrium_with": ["the phases into which the crystal would decompose, in its place", "elemental Hg"]}, "opposite_growth": {"chemical_potentials_from_elements_at_0_K_eV": {"Hg": -0.48}, "in_equilibrium_with": ["the phases into which the crystal would decompose, in its place", "elemental S", "solid HgS from the Materials Project"], "adds_to_formation_energy_eV": 0.48}}, "structure": {"cell": {"a": 3.963, "c": 5.744}, "sites": [["Hg", "1a", 0, 0, 0], ["Zn", "1c", 0.5, 0.5, 0.5], ["S", "2g", 0, 0.5, 0.28]], "relaxed_in": "r²SCAN", "starting_structure": "a calculated one from the Open Quantum Materials Database"}, "ground_state": {"method": "r²SCAN", "program": "our DFT code", "energy_above_hull_meV_per_atom": 34, "magnetic_order": "none"}, "notes_on_the_results": {"notes": ["Charges from +2 to 0 were calculated, in a supercell of 48 atoms whose images lie 10.6 Å apart. There, at one mean-value k-point, away from Γ, VASP relaxed a range of defect structures with PBEsol, and then, with r²SCAN, the best at each charge that the defect held. A relaxation stops, often at its first step in the second functional, once it is predicted to gain under 4 meV more in the first or 8 meV in the second, and that gain is counted. One that runs out of steps may have up to 50 meV left. The size correction (after Kumagai and Oba) uses a static permittivity of 11.9 to 17.4 by axis.", "Aligned by the mean electrostatic potential, HSE06's valence-band top lies 0.38 eV below r²SCAN's, and its conduction-band bottom 0.24 eV above r²SCAN's, whose gap is 0.91 eV with the supercell's settings. These values leave out spin–orbit coupling, which narrows the ground state's gap by 0.02 eV. Unless it is said below, a deep level stays put while those edges move, so its depth changes by that edge's shift.", "The level (+2/+1) is shallow: no deeper state of its electron was found by a search that began in PBEsol, and a hydrogen-like model with a calculated band mass of 0.13 free-electron masses binds it by roughly 0.03 eV. The level (+1/0) is shallow: no deeper state of its electron was found by a search that began in PBEsol, and a hydrogen-like model with a calculated band mass of 0.13 free-electron masses binds it by under 0.01 eV.", "At a charge of +2, it has 2 S at 2.32 Å, and one Hg atom has moved 1.5 Å away from it.", "At a charge of 0 it or the atoms near it can rearrange, but the best such structure that was found misses being stable by 0.07 eV where it comes nearest: it has 3 S at 2.69 to 3.22 Å, 2 Hg at 2.77 Å and 2 Zn at 2.94 to 2.99 Å, and one Hg atom has moved 1.5 Å away from it.", "These energies put the crystal 34 meV per atom above its competing phases of other formulas, so it is taken as level with them, which narrows the chemical potentials' range or fixes them.", "No run was made at a negative charge, since the search stops where PBEsol shows no level of the defect's own for more electrons, so such a state isn't ruled out. Its structures include those of a second search, for the crystal's doping limits, which chooses its own starting structures and charges. The best structure at a charge of +2 came from the search for a trapped electron, one of whose distortions stays when the electron is taken out. That search was then made again. Each of those new best structures, as PBEsol had it, was also relaxed at the charges beside its own, which gave a new or lower structure at charges of +1 and 0. Such a structure was kept in place of the first search's only if r²SCAN put it over 0.05 eV lower, both with and without the size correction and the band edges' moves. At charges of +2 and 0, eight of the structures began with this Hg exchanged with a nearby Zn, or in a further void, between cations. Low-lying results were relaxed at neighbouring charges too. The promising ones were relaxed with r²SCAN too, and were to count only where they lay over 0.05 eV below the best other structure. None of those structures led to a form of this defect that holds its charge and is clearly lower than the states that are given. At +2 a structure with this Hg on Zn's site and one with it as an ordinary interstitial are about equally low, so which of them the defect takes is uncertain. Once this Hg has the site of one Zn, and that atom lies about 4.4 Å away or more, the two are taken as separate defects, and aren't counted here. Those may together cost less.", "Where this defect's charge is +2, an atom has left its site, or a carrier lies some way off, so the defect has no clear centre. The size correction's point charge is then put at whichever of several places, among the defect's parts, makes the correction largest. One point charge describes so extended a defect only roughly, so that energy and its levels are less sure.", "With the Fermi level less than 0.14 eV above the valence-band top its energy is below zero, so it would form until it had pushed the Fermi level back.", "The remaining notes are on the crystal's structure and ground state.", "Learned potentials relaxed some other structures of this formula and put them higher, and DFT didn't calculate them, so one may still be lower.", "Without spin–orbit coupling, a narrow gap in r²SCAN of a compound of Sb, Te, Hg or Tl can be too wide as well as too narrow."], "on_the_method": {"known_error": "This sort of defect wasn't checked systematically, but donors' levels deeper than 0.1 eV were 0.4 eV from measured ones on average, and anion vacancies' 0.6 eV; formation energies were 0.5 eV off for Schottky and Frenkel pairs, nearly all in halides, and a like calculation of neutral oxygen vacancies was 0.8 eV off."}}, "run_times": {"this_property": ["Our DFT code, r²SCAN single point (4 atoms, 96 k-points): 6 s on 4 vCPUs (AMD EPYC).", "Our DFT code, HSE06 single point with band energies (4 atoms, 245 k-points, bands at 2 k-points): 23 s on 16 vCPUs (AMD EPYC).", "Our DFT code, r²SCAN single point with band energies (4 atoms, 216 k-points, bands at 4 k-points): 6 s on 4 vCPUs (AMD EPYC).", "Our DFT code, r²SCAN DFPT Γ-point phonons, permittivity and Born charges with their ground state (4 atoms, 256 k-points, 864-point k-mesh for the density and further k-points of its own for the field's response): 69 s on 4 vCPUs (AMD EPYC).", "pydefect, finite-size charge corrections, 31 runs: 2 to 6 s each on 4 vCPUs (AMD EPYC), summing to 88 s.", "A calculation may also rest on runs that weren't added for it.", "Its runs, timed or not, include those on the perfect crystal, and any on an element, but not those behind its hull of competing phases."]}}